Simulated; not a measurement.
{"formula": "La7Mo7O30", "space_group": "R-3", "property": "band gap and magnetic moments under pressure", "method": {"name": "r²SCAN+U (U = 2.7 eV on Mo), from cells of slightly less and more volume with the shape and atoms relaxed, at 0 K", "program": "dft", "known_error": "In our tests of r²SCAN on nine mostly stiff crystals without moments, the gap's dE/d ln V was on average 1.0 eV from the measured one and its dE/dP 7 meV per GPa, though a soft crystal's error per GPa can be many times that, and those tests say nothing of a magnet's slopes."}, "notes": ["The remaining notes are on the crystal's structure and ground state.", "The gap in r²SCAN+U may be too narrow, but a U on Mo or W can also open a gap in a crystal that is really a metal.", "r²SCAN+U can choose the wrong magnetic order, or give one to a crystal that really has none."], "caution": "The crystal's structure or ground state is in some doubt; see the notes after the results.", "structure": {"cell": {"a": 17.083, "c": 6.872}, "sites": [["La", "3a", 0, 0, 0], ["La", "18f", 0.0136, 0.2168, 0.3296], ["Mo", "3b", 0, 0, 0.5], ["Mo", "18f", 0.0088, 0.1964, 0.8291], ["O", "18f", 0.0373, 0.9279, 0.3048], ["O", "18f", 0.0421, 0.4224, 0.6622], ["O", "18f", 0.0522, 0.5936, 0.9738], ["O", "18f", 0.0558, 0.8832, 0.9595], ["O", "18f", 0.0951, 0.2391, 0.6396]], "relaxed_in": "r²SCAN+U (U = 2.7 eV on Mo)", "starting_structure": "a calculated one from the Materials Project"}, "values": {"gap_slope_with_pressure_meV_per_GPa": -20.6, "gap_slope_with_log_volume_eV": 2.33, "least_direct_gap_slope_with_log_volume_eV": 2.33, "log_moment_slope_with_log_volume": 0.06, "hydrostatic_bulk_modulus_GPa": 113}, "ground_state": {"method": "r²SCAN+U", "program": "dft", "energy_above_hull_meV_per_atom": 1, "band_gap_eV": 1.07, "magnetic_order": "ferromagnetic", "kind_of_order_is_decided_in_this_method": false}, "notes_on_the_results": {"notes": ["With 2% less and more volume (steps of 0.02 in ln V), and the shape and atoms relaxed, in the same magnetic order, the pressure changes by +2.38 and −2.16 GPa, which is a bulk modulus of 113 GPa. Each 1% of volume changes a by 0.38% and c by 0.24%.", "The r²SCAN+U gap changes by −43 meV when squeezed and by +50 meV when stretched, so dE/d ln V is 2.33 eV and dE/dP is −20.6 meV per GPa.", "The least direct gap changes by −43 meV when squeezed and by +50 meV when stretched, so its dE/d ln V is 2.33 eV and its dE/dP is −20.5 meV per GPa.", "The integral of the spin density's size, which is 0.07 μB per atom, changes by −0.16% when squeezed and by +0.10% when stretched, so d ln m/d ln V is 0.06. The net moment doesn't change.", "The remaining notes are on the crystal's structure and ground state.", "The magnetic order is undecided, since the lowest states are too close to rank with confidence.", "The gap depends on the order: in r²SCAN+U and on the same k-points, another state, with opposed spins and no net moment, has a gap that is 0.07 eV wider."]}, "run_times": {"this_property": ["r²SCAN+U relaxation in a fixed cell, 5 runs (44 atoms, 112 k-points, spin-polarised): from 2.2 min (4 steps) to 16 min (9 steps) on 16 vCPUs (AMD EPYC), summing to 41 min.", "r²SCAN+U single point with band energies, 3 runs (44 atoms, 112 k-points, bands at 33 k-points, spin-polarised): 61 s to 3.0 min each on 16 vCPUs (AMD EPYC), summing to 5.2 min.", "Together these used 12 vCPU-hours."]}}